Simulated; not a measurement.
{"formula": "BaSr2MgSi2O8", "space_group": "P-3m1", "property": "point defect", "of": {"defect": "N on O's site", "site": ["O", "6i", 0.1751, 0.8249, 0.6771]}, "method": {"name": "r²SCAN supercell at one k-point, searched from several starting structures in PBEsol, relaxed in VASP, given its energies by single points in our DFT code, corrected for its size, and set against HSE06's band edges", "program": "VASP 6.6.1 for the supercells' structures, with our DFT code for their energies, our DFT code for the band edges and the permittivity, and pydefect 0.10.1 for the correction", "known_error": "Twenty-four acceptors' levels were 0.26 eV from measured ones on average, and mostly too deep; formation energies were 0.5 eV off for Schottky and Frenkel pairs, nearly all in halides, and a like calculation of neutral oxygen vacancies was 0.8 eV off. All those tests but the oxygen vacancies' had VASP's energies for the supercells, and not our DFT code's. The cells weren't relaxed again in our DFT code, which would usually change the energies only slightly. A capture's relaxation and emission peak are more sensitive to that."}, "notes": ["Charges from +1 to −1 were calculated, in a supercell of 84 atoms whose images lie 9.5 Å apart. There, at one mean-value k-point, away from Γ, VASP relaxed twelve defect structures with PBEsol, and then, with r²SCAN, the best at each charge that the defect held. A relaxation stops, often at its first step in the second functional, once it is predicted to gain under 4 meV more in the first or 8 meV in the second, and that gain is counted. One that runs out of steps may have up to 50 meV left. The size correction (after Kumagai and Oba) uses a static permittivity of 9.8 to 18.4 by axis. Of two sites it is on the one that is lowest at a charge of −1, by 0.35 eV in PBEsol. Its other charges were started only there, and on another site its levels may differ.", "Each charge's spin was chosen at a k-point that splits degenerate levels, and in PBEsol unless another came close there, so a higher one may be the true one. Only the nearest neighbours are listed, so longer bonds may be left out. HSE06 often makes so wide a gap too narrow, by a few tenths of an eV or, in the widest, by over 2 eV, so levels may lie further from one edge or both than is given, and one just inside the true gap may be missed. The edges' error also passes into the formation energies of charged states, and of those with a shallow or localised carrier.", "The remaining notes are on the crystal's structure and ground state.", "The gap in r²SCAN is typically 20 to 30% too narrow, by our tests."], "structure": {"cell": {"a": 5.495, "c": 7.02}, "sites": [["Ba", "1a", 0, 0, 0], ["Sr", "2d", "1/3", "2/3", 0.3381], ["Mg", "1b", 0, 0, 0.5], ["Si", "2d", "1/3", "2/3", 0.7706], ["O", "2d", "1/3", "2/3", 0.9988], ["O", "6i", 0.1751, 0.8249, 0.6771]], "relaxed_in": "r²SCAN", "starting_structure": "a calculated one from the Materials Project"}, "values": {"host_band_gap_eV": 6.66, "stable_charges": [1, 0, -1], "transition_levels": [{"charges": "+1/0", "above_valence_band_eV": null, "below_conduction_band_eV": null}, {"charges": "0/-1", "above_valence_band_eV": 2.48, "below_conduction_band_eV": 4.18}], "formation_energy_with_fermi_level_at_valence_band_top_eV": {"+1": null, "0": 2.26, "-1": 4.74}, "formation_energy_with_fermi_level_in_mid_gap_eV": 1.41, "growth_for_these_energies": {"favours_the_defect": "most", "chemical_potentials_from_elements_at_0_K_eV": {"N": -1.03, "O": -4.31}, "in_equilibrium_with": ["N₂ gas at 1000 K and 1 bar", "solid MgO from the Materials Project", "solid BaSrSiO₄ (structure by analogy)", "solid MgSiN₂ from the Materials Project", "solid Sr₂SiO₄ from the Materials Project"]}, "unpaired_electrons": {"+1": null, "0": 1, "-1": 0}, "capture_of_a_carrier": {"charge_before": 0, "captures": "electron", "zero_phonon_line_eV": 4.18, "relaxation_energy_eV": null, "mean_phonon_energy_meV": null, "huang_rhys_factor": null, "classical_barrier_to_nonradiative_capture_eV": null, "emission_peak_if_radiative_eV": null, "emission_width_at_300_K_eV": null}}, "ground_state": {"method": "r²SCAN", "program": "our DFT code", "energy_above_hull_meV_per_atom": 0, "magnetic_order": "none"}, "notes_on_the_results": {"notes": ["Aligned by the mean electrostatic potential, HSE06's valence-band top lies 0.80 eV below r²SCAN's, and its conduction-band bottom 0.13 eV above r²SCAN's, whose gap is 5.74 eV with the supercell's settings. Unless it is said below, a deep level stays put while those edges move, so its depth changes by that edge's shift.", "The formation energies and levels are from single points in our DFT code with r²SCAN, at the same k-point, on the structures that VASP relaxed: the perfect cell's and the defect's at charges of +1, 0 and −1. The elements' energies are our DFT code's too, as the chemical potentials are. The structures, the spins, the orbitals that decide which states count and the relaxation that follows a capture are VASP's. So are r²SCAN's own gap and band edges above.", "At a charge of −1, it has 1 Si at 1.66 Å and 1 Mg at 2.05 Å, where O had 1 Si at 1.64 Å and 1 Mg at 2.08 Å. At a charge of 0, with one unpaired electron and 75% of the atoms' spin on one N, it has 1 Si at 1.72 Å and 1 Mg at 2.12 Å, where O had 1 Si at 1.64 Å and 1 Mg at 2.08 Å. At a charge of +1, with two unpaired electrons and 68% of the atoms' spin on one N, it has 1 Si at 1.77 Å and 1 Mg at 2.18 Å, where O had 1 Si at 1.64 Å and 1 Mg at 2.08 Å.", "At a charge of 0 the defect can capture an electron from the conduction-band bottom, which frees 4.18 eV. The energy that the atoms then give to phonons is too sensitive to the small forces that were left on the initial structure, so it isn't given, and nor is what follows from it. Any error in HSE06's gap passes into these energies.", "N₂ and O₂ are taken as no richer than at 1000 K and 1 bar, and all else is at 0 K. With the Fermi level less than 1.92 eV below the conduction-band bottom its energy is below zero, so it would form until it had pushed the Fermi level back.", "With two or more holes, this defect may have a lower structure than the search found, since the atoms around it can then bond or move in more ways than were tried. So the values that this is likeliest to change aren't given, and the others are for the structures that were found."]}, "run_times": {"this_property": ["Our DFT code, r²SCAN single point, 5 runs: from 6 s (14 atoms, 72 k-points) to 2.6 min (84 atoms, 1 k-point, spin-polarised) on 4 vCPUs, summing to 7.2 min.", "Our DFT code, HSE06 single point (14 atoms, 36 k-points): 16 s on 16 vCPUs (AMD EPYC).", "Our DFT code, r²SCAN single point with band energies (14 atoms, 108 k-points, bands at 4 k-points): 10 s on 4 vCPUs (AMD EPYC).", "Our DFT code, r²SCAN DFPT Γ-point phonons, permittivity and Born charges with their ground state (14 atoms, 72 k-points, further k-points of its own for the field's response): 21 s on 16 vCPUs (AMD EPYC).", "pydefect, finite-size charge corrections, 13 runs: 2 to 3 s each on 4 vCPUs, summing to 32 s.", "Its runs, timed or not, include those on the perfect crystal, and any on an element, but not those behind its hull of competing phases."]}}